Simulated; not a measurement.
{"formula": "Ho5In3", "space_group": "P6_3/mcm", "property": "plasma frequency and Fermi velocity", "method": {"name": "r²SCAN", "program": "Our DFT code and BoltzTraP2 26.3.1", "known_error": "In our tests on 28 metals, its plasma frequencies missed the measured ones by 13% in the median and were mostly too high, most of all in the magnets Fe and FeSn, at 1.7 and 2.6 times the measured."}, "notes": ["BoltzTraP2 interpolated the bands from 720 irreducible k-points. The sums over the Fermi surface are at 300 K, without spin–orbit coupling. The plasma frequency is Drude's, unscreened. All electrons are taken to have one mean free path λ, which isn't calculated. Correlations that make electrons heavier are left out.", "The remaining notes are on the crystal's structure and ground state.", "A real form can lie above another if it is made at high pressure or temperature. DFT can also misrank two forms, as r²SCAN puts rutile above anatase, and hcp Co above bcc.", "Ho is calculated as trivalent, with its 4f electrons held in the core, so their moment and levels are left out. Its PAW file is pslibrary's, regenerated with an added f projector that was set by agreement with VASP."], "caution": "The crystal's structure or ground state is in some doubt; see the notes after the results.", "values": {"plasma_frequency_eV": 1.73, "rms_fermi_velocity_1e5_m_per_s": 1.61, "resistivity_times_mean_free_path_1e-16_ohm_m2": 30.9, "lowest_plasma_frequency_eV": 1.67, "highest_plasma_frequency_eV": 1.84, "resistivity_times_mean_free_path_along_best_axis_1e-16_ohm_m2": 27.4, "resistivity_times_mean_free_path_along_worst_axis_1e-16_ohm_m2": 33.1}, "structure": {"cell": {"a": 8.977, "c": 6.522}, "sites": [["Ho", "4d", "1/3", "2/3", 0], ["Ho", "6g", 0.2374, 0, 0.25], ["In", "6g", 0.5984, 0, 0.25]], "relaxed_in": "r²SCAN", "starting_structure": "a calculated one from the Materials Project"}, "ground_state": {"method": "r²SCAN", "program": "our DFT code", "energy_above_hull_meV_per_atom": 24, "magnetic_order_without_4f_moments": "none"}, "notes_on_the_results": {"notes": ["The plasma frequency is 1.67 eV in the ab plane and 1.84 along c, with a root mean square of 1.73. On their own k-mesh, these sums have 1.25 states per eV and atom at the Fermi level.", "The resistivity times λ is 33.1 × 10⁻¹⁶ Ω m² in the ab plane and 27.4 along c, with a harmonic mean of 30.9.", "The remaining notes are on the crystal's structure and ground state.", "Another structure of this formula, one from the Materials Project in space group I4/mcm, lies 24 meV per atom below the crystal."]}, "run_times": {"this_property": ["Our DFT code, r²SCAN single point with band energies, 9 runs (16 atoms, 150 k-points): from 12 s (bands at 24 k-points) to 56 s (bands at 720 k-points) on 16 vCPUs (AMD EPYC), summing to 5.3 min.", "BoltzTraP2, band interpolation and Boltzmann transport, 5 runs (16 atoms): from 4 s (11 bands, 24 irreducible k-points) to 13 s (14 bands, 720 irreducible k-points) on 4 vCPUs (AMD EPYC), summing to 33 s.", "Together these used 86 vCPU-minutes."]}}